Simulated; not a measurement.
{"formula": "LaN", "space_group": "P6_3mc", "property": "electric field gradients and quadrupole couplings", "method": {"name": "r²SCAN", "program": "dft", "known_error": "In our tests on 74 crystals, 83 quadrupole couplings of various elements lay typically 10% from the measured ones, and within 25% four times in five, though small ones can be far off."}, "notes": ["The gradients are for atoms at rest. Vzz is the tensor's principal value of largest size. A coupling is the size of eQVzz/h, for the isotope's tabulated quadrupole moment Q (Stone, IAEA, INDC(NDS)-0833, 2021).", "The remaining notes are on the crystal's structure and ground state.", "The gap in r²SCAN is typically 20 to 30% too narrow, by our tests."], "caution": "The crystal's structure or ground state is in some doubt; see the notes after the results.", "values": {"sites": {"La": {"Vzz_1e21_V_per_m2": 7.32, "asymmetry": 0.0, "isotope": "139La", "quadrupole_coupling_size_MHz": 36.5, "highest_NQR_line_MHz": 7.81}, "N": {"Vzz_1e21_V_per_m2": 0.57, "asymmetry": 0.0, "Vzz_axis": "along c (towards a neighbouring La)", "isotope": "14N", "quadrupole_coupling_size_MHz": 0.284, "highest_NQR_line_MHz": 0.213}}}, "structure": {"cell": {"a": 4.157, "c": 5.857}, "sites": [["La", "2b", "1/3", "2/3", 0], ["N", "2b", "1/3", "2/3", 0.4207]], "relaxed_in": "r²SCAN", "starting_structure": "a calculated one from the Alexandria database"}, "ground_state": {"method": "r²SCAN", "program": "dft", "energy_above_hull_meV_per_atom": 26, "magnetic_order": "none"}, "notes_on_the_results": {"notes": ["By Löwdin's projections, N's p orbital along the axis of Vzz holds 1.38 electrons, and the two across it 1.38 each on average. These counts move charge from anions to cations, so they compare only between sites with like neighbours, and to about 0.03 electron. In our tests an imbalance of under 0.2 electron followed the gradient poorly.", "The remaining notes are on the crystal's structure and ground state.", "The crystal lies 26 meV per atom above another structure of this formula, one from our own calculations in space group I4mm.", "Another structure of this formula, a measured one (COD 1537959) in space group Fm-3m, lies 15 meV per atom below the crystal."]}, "run_times": {"this_property": ["r²SCAN single point with electric field gradients (4 atoms, 567 k-points): 6 s on 4 vCPUs (AMD EPYC).", "r²SCAN single point (4 atoms, 567 k-points): 7 s on 4 vCPUs (AMD EPYC).", "Together these used 52 vCPU-seconds."]}}